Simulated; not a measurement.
{"formula": "Bi3TaO7", "space_group": "P-1", "property": "point defect", "of": {"defect": "Bi on Ta's site", "site": ["Ta", "1a", 0, 0, 0]}, "method": {"name": "r²SCAN supercell at one k-point, searched from several starting structures in PBEsol, corrected for its size, and set against HSE06's band edges", "program": "VASP 6.6.1, with our DFT code for the band edges and the permittivity, and pydefect 0.10.1 for the correction"}, "notes": ["The band edges are HSE06's, by our DFT code, 3.7 eV apart. Aligned by the mean electrostatic potential, HSE06's valence-band top lies 0.49 eV below r²SCAN's, and its conduction-band bottom 0.25 eV above r²SCAN's, whose gap is 2.98 eV with the supercell's settings. These values leave out spin–orbit coupling, which narrows the ground state's gap by 0.37 eV. Unless it is said below, a deep level stays put while those edges move, so its depth changes by that edge's shift.", "An electron that might trap itself beside it wasn't sought. This Bi has no valence electron left to give once the defect's charge is 0, so at +2 the further holes are on the host's atoms. Only the nearest neighbours are listed, so longer bonds may be left out.", "The remaining notes are on the crystal's structure and ground state.", "With spin–orbit coupling a gap in r²SCAN is usually too narrow, so it needn't be nearer the real one than the gap without."], "caution": "Some of these results are doubtful; see the notes after them.", "structure": {"cell": {"a": 6.668, "b": 6.979, "c": 7.626, "alpha": 73.2, "beta": 88.99, "gamma": 75.71}, "sites": [["Bi", "2i", 0.2596, 0.4903, 0.3798], ["Bi", "2i", 0.267, 0.5361, 0.8718], ["Bi", "2i", 0.4866, 0.0135, 0.7562], ["Ta", "1a", 0, 0, 0], ["Ta", "1b", 0, 0, 0.5], ["O", "2i", 0.0894, 0.9333, 0.7672], ["O", "2i", 0.1055, 0.6987, 0.1249], ["O", "2i", 0.1008, 0.6979, 0.5294], ["O", "2i", 0.2748, 0.0418, 0.4347], ["O", "2i", 0.2743, 0.0522, 0.0319], ["O", "2i", 0.4734, 0.3346, 0.1298], ["O", "2i", 0.4743, 0.3807, 0.689]], "relaxed_in": "r²SCAN", "starting_structure": "a guess, made by putting other elements into another crystal's structure, and relaxing or resizing it with learned potentials"}, "values": {"stable_charges": null, "transition_levels": null, "formation_energy_with_fermi_level_at_valence_band_top_eV": null, "formation_energy_with_fermi_level_in_mid_gap_eV": null}, "ground_state": {"method": "r²SCAN", "program": "our DFT code", "energy_above_hull_meV_per_atom": 0, "magnetic_order": "none"}, "notes_on_the_results": {"notes": ["Charges from +2 to −2 were calculated, in a supercell of 66 atoms whose images lie 10.0 Å apart. There, at one mean-value k-point, away from Γ, VASP relaxed 18 defect structures with PBEsol, and then, with r²SCAN, the best at each charge that the defect held. A relaxation stops, often at its first step in the second functional, once it is predicted to gain under 4 meV more in the first or 8 meV in the second, and that gain is counted. One that runs out of steps may have up to 50 meV left. The size correction (after Kumagai and Oba) uses a static permittivity of 40 to 120 by axis. Of two sites it is on the one that is lowest at a charge of 0, by 0.02 eV in PBEsol. Its other charges were started only there, and on another site its levels may differ.", "The defect's levels aren't settled, since the search for a trapped hole found only one that has at most a quarter of its orbital on any one atom, and whose depth this method can't give. Such a carrier can still be a small polaron that one atom shares with its neighbours. By r²SCAN or r²SCAN+rVV10, with the self-interaction taken out, most that we examined had over two thirds of their orbital on seven atoms.", "What follows is what came out all the same, and none of it is settled. As the Fermi level rises through the gap, the defect's charge goes from +2 to 0, then −2. (+2/0) isn't settled: at a charge of +1, its electron might trap itself in so polar a crystal, and no distortion that would trap it was calculated. Whatever that state's energy, the charges +2 and 0 cross 0.60 eV above the valence-band top and 3.13 eV below the conduction-band bottom. The charge of 0 may not be stable at all, since the state at a charge of +1 may lie lower. (0/−2) lies 1.31 eV above the valence-band top and 2.41 eV below the conduction-band bottom. It takes more than one electron at once (negative U), and there the charge −1 lies 0.23 eV higher.", "At a charge of 0, it has 6 O at 2.12 Å, where Ta had 6 O at 1.99 Å. At a charge of +2, it has 6 O at 2.08 to 2.20 Å, where Ta had 6 O at 1.99 Å. At a charge of −2, it has 6 O at 2.27 to 2.40 Å, where Ta had 6 O at 1.99 Å.", "Formation energy, not settled: −0.30 eV with the Fermi level in mid-gap (−0.40 eV at the valence-band top and −4.03 eV at the conduction-band bottom), under the conditions of growth that favour the defect most, with chemical potentials, counted from the elements at 0 K, of −1.56 eV for Bi and −8.70 eV for Ta, in equilibrium with O₂ gas at 1000 K and 1 bar and solid Bi₂O₃ from the Materials Project. Under the conditions that favour it least, it costs 1.18 eV more. Where the energy is below zero, the defect would form until it had moved the Fermi level.", "At a charge of 0 the defect can capture an electron from the conduction-band bottom, which frees 2.18 eV. Its luminescence isn't settled, since its levels aren't, so these numbers are only for information. The atoms then move, by 5.9 amu^½ Å in mass-weighted distance, and give 1.09 eV to phonons, so the emission peaks at 1.09 eV. Of that relaxation, 0.33 eV is the correction for the cell's size, mostly for the ions' polarisation beyond it. The motion and its forces are only those within the cell. By the forces that set off that motion, the phonons' mean energy is 67 meV, and so the Huang–Rhys factor is 16. That makes the band 0.63 eV wide at half its height in the cold, and 0.69 eV at 300 K. The two states' parabolas cross 0.27 eV up, which is the classical barrier to capture without light. Any error in HSE06's gap passes into these energies. This capture is at the level (0/−1), 1.54 eV above the valence-band top and 2.18 eV below the conduction-band bottom. That isn't among the levels above, since the state at a charge of −1 misses being stable by 0.23 eV where it comes nearest. In that state, with one unpaired electron and 87% of the atoms' spin on one Bi and six O, it has 6 O at 2.22 to 2.26 Å, where Ta had 6 O at 1.99 Å.", "These further numbers aren't settled. At a charge of +1 the search for a trapped hole found one that is bound by 0.37 eV, but only 24% of it lies on its leading atom. The distortion that traps the hole costs 0.69 eV, so that its light would peak at 2.66 eV. With a calculated band mass of 1.5 free-electron masses, a hydrogen-like model would bind the electron at a charge of +1 by roughly 0.013 eV.", "The remaining notes are on the crystal's structure and ground state.", "Learned potentials relaxed some other structures of this formula and put them higher, and DFT didn't calculate them, so one may still be lower.", "Without spin–orbit coupling, a wide gap in r²SCAN of an oxide of Bi is typically within about 10% of the measured edge of absorption."], "on_the_method": {"known_error": "This sort of defect wasn't checked systematically, but donors' levels deeper than 0.1 eV were 0.4 eV from measured ones on average, and anion vacancies' 0.6 eV; formation energies were 0.5 eV off for Schottky and Frenkel pairs, nearly all in halides, and a like calculation of neutral oxygen vacancies was 0.8 eV off."}}, "run_times": {"this_property": ["Our DFT code, r²SCAN single point (22 atoms, 36 k-points): 19 s on 4 vCPUs (AMD EPYC).", "Our DFT code, HSE06 single point with band energies (22 atoms, 18 k-points, bands at 5 k-points): 1.8 min on 16 vCPUs (AMD EPYC).", "Our DFT code, r²SCAN single point with band energies (22 atoms, 75 k-points, bands at 4 k-points): 15 s on 16 vCPUs (Intel Xeon).", "Our DFT code, r²SCAN DFPT Γ-point phonons, permittivity and Born charges with their ground state (22 atoms, 36 k-points, further k-points of its own for the field's response): 92 s on 16 vCPUs (AMD EPYC).", "Our DFT code, r²SCAN DFPT Γ-point phonons with their ground state (22 atoms, 120 k-points): 3.4 min on 16 vCPUs (AMD EPYC).", "pydefect, finite-size charge corrections, 25 runs: 2 to 6 s each on 4 vCPUs (Intel Xeon), summing to 72 s.", "Its runs, timed or not, include those on the perfect crystal, and any on an element, but not those behind its hull of competing phases."]}}